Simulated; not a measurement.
{"formula": "SrZn2Bi2", "space_group": "P-3m1", "property": "electric field gradients and quadrupole couplings", "method": {"name": "r²SCAN+rVV10", "program": "dft", "known_error": "In our tests on 74 crystals, 83 quadrupole couplings of various elements lay typically 10% from the measured ones, and within 25% four times in five, though small ones can be far off."}, "notes": ["The gradients are for atoms at rest. Vzz is the tensor's principal value of largest size. A coupling is the size of eQVzz/h, for the isotope's tabulated quadrupole moment Q (Stone, IAEA, INDC(NDS)-0833, 2021, and for Bi arXiv:2503.19488). The gradients are calculated with harder PAW data than usual, which can change the gradients at elements other than Bi by about a tenth.", "Spin–orbit coupling is left out, which can move the gradients at and beside Bi. In our tests it moved some heavy elements' by next to nothing, and Bi's in Bi₂Se₃ by over half."], "caution": "Some of these results are doubtful; see the notes after them.", "structure": {"cell": {"a": 4.609, "c": 7.793}, "sites": [["Sr", "1a", 0, 0, 0], ["Zn", "2d", "1/3", "2/3", 0.3684], ["Bi", "2d", "1/3", "2/3", 0.7328]], "relaxed_in": "r²SCAN+rVV10", "starting_structure": "a calculated one from the Open Quantum Materials Database"}, "values": {"sites": {"Sr": {"Vzz_1e21_V_per_m2": -0.06, "asymmetry": 0.0, "isotope": "87Sr", "quadrupole_coupling_size_MHz": 0.421, "highest_NQR_line_MHz": 0.07}, "Zn": {"Vzz_1e21_V_per_m2": 0.45, "asymmetry": 0.0, "isotope": "67Zn", "quadrupole_coupling_size_MHz": 1.32, "highest_NQR_line_MHz": 0.396}, "Bi": {"Vzz_1e21_V_per_m2": -13.5, "asymmetry": 0.0, "Vzz_axis": "along c (towards a neighbouring Zn)", "isotope": "209Bi", "quadrupole_coupling_size_MHz": 138, "highest_NQR_line_MHz": 23.0}}}, "ground_state": {"method": "r²SCAN+rVV10", "program": "dft", "energy_above_hull_meV_per_atom": 57, "magnetic_order": "none"}, "notes_on_the_results": {"notes": ["By Löwdin's projections, Bi's p orbital along the axis of Vzz holds 1.49 electrons, and the two across it 1.42 each on average. These counts move charge from anions to cations, so they compare only between sites with like neighbours, and to about 0.03 electron. In our tests an imbalance of under 0.2 electron followed the gradient poorly.", "At Sr and Zn, a coarser mesh of k-points may change the gradient by up to a quarter, or by 0.04 × 10²¹ V/m² where it is small."]}, "run_times": {"this_property": ["r²SCAN+rVV10 single point with electric field gradients, 2 runs (5 atoms, 800 eV cutoff): 18 s (1,536 k-points) and 34 s (3,564 k-points) on 16 vCPUs (AMD EPYC).", "r²SCAN+rVV10 single point (5 atoms, 847 k-points): 23 s on 4 vCPUs (Intel Xeon).", "Together these used 15 vCPU-minutes."]}}